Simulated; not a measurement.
{"formula": "Ni3O2(BO3)", "space_group": "Pbam", "property": "magnetic ground state among collinear orders", "method": {"name": "r²SCAN+U (U = 2.4 eV on Ni)", "program": "dft", "known_error": "On oxides and halides with a U in our tests, it told rightly whether a magnet has a net moment or is an antiferromagnet in 158 of 184, missed measured ordered moments by 0.3 μB on average, and gave an order to 10 of 11 that really have none. Its competing phases and elements may have used any of our builds. Put on one zero, their energies agreed within 0.13 meV per atom in nine of ten, but about one magnetic run in fifty ended in another state."}, "notes": ["The moments are spins alone, and a site's is that within a sphere whose radius is about 0.4 of its atom's shortest bond.", "A label such as Ni1 counts that element's sites, in the structure's order.", "The polarisation is averaged over about 0.1 eV."], "caution": "Some of these results are doubtful; see the notes after them.", "structure": {"cell": {"a": 9.059, "b": 12.252, "c": 2.95}, "sites": [["Ni", "2a", 0, 0, 0], ["Ni", "2d", 0, 0.5, 0.5], ["Ni", "4g", 0.2412, 0.3859, 0], ["Ni", "4h", 0.0003, 0.2198, 0.5], ["B", "4g", 0.2242, 0.6385, 0], ["O", "4g", 0.1232, 0.1401, 0], ["O", "4g", 0.1482, 0.7358, 0], ["O", "4g", 0.149, 0.5415, 0], ["O", "4h", 0.1101, 0.3566, 0.5], ["O", "4h", 0.117, 0.9201, 0.5]], "relaxed_in": "r²SCAN+U (U = 2.4 eV on Ni)", "starting_structure": "a calculated one from the Materials Project"}, "values": {"magnetic_order": "ferrimagnetic", "kind_of_order_is_decided_in_this_method": true, "net_moment_μB_per_formula_unit": 3.0, "magnetisation_T": 0.43, "site_moments_μB": {"Ni1": 1.62, "Ni2": -1.72, "Ni3": 1.32, "Ni4": 1.6, "O1": 0.07, "O2": 0.09, "O4": -0.17}, "spin_polarisation_at_fermi_level_percent": 100, "whole_band_gap_of_the_insulating_spin_eV": 2.8, "list_of_orders": [{"order": "the ground state's order (spins opposed in none of the Ni1–Ni3 pairs at 2.73 Å, all of the Ni2–Ni3 pairs at 2.98 Å, none of the Ni3–Ni4 pairs at 3.06 Å, none of the Ni1–Ni3 pairs at 4.02 Å and none of the Ni4–Ni4 pairs at 5.39 Å)", "energy_meV_per_magnetic_atom": -8.5}, {"order": "spins opposed in none of the Ni1–Ni3 pairs at 2.73 Å, all of the Ni2–Ni3 pairs at 2.98 Å, all of the Ni3–Ni4 pairs at 3.06 Å, none of the Ni1–Ni3 pairs at 4.02 Å and none of the Ni4–Ni4 pairs at 5.39 Å", "energy_meV_per_magnetic_atom": -5.5}, {"order": "spins opposed in none of the Ni1–Ni3 pairs at 2.73 Å, none of the Ni2–Ni3 pairs at 2.98 Å, half of the Ni3–Ni4 pairs at 3.06 Å, none of the Ni1–Ni3 pairs at 4.02 Å and none of the Ni4–Ni4 pairs at 5.39 Å", "energy_meV_per_magnetic_atom": -0.7}, {"order": "parallel spins", "energy_meV_per_magnetic_atom": 0}, {"order": "spins opposed in all of the Ni1–Ni3 pairs at 2.73 Å, all of the Ni2–Ni3 pairs at 2.98 Å, none of the Ni3–Ni4 pairs at 3.06 Å, all of the Ni1–Ni3 pairs at 4.02 Å and none of the Ni4–Ni4 pairs at 5.39 Å", "energy_meV_per_magnetic_atom": 13.8}]}, "ground_state": {"method": "r²SCAN+U", "program": "dft", "energy_above_hull_meV_per_atom": 0}, "notes_on_the_results": {"notes": ["By their coarse meshes of k-points, the list's energies can be several meV off.", "Spins are parallel out to 2.95 Å, and opposed in all of the Ni2–Ni3 pairs at 2.98 Å and in none of the Ni3–Ni4 pairs at 3.06 Å. The pairs that O bridges at over 140° are Ni–O–Ni at 4.02 Å (163°), all parallel.", "This is the lowest state found from 61 collinear starts. The list's distances and energies, per Ni, are from rougher runs with fewer k-points, on the structure relaxed from parallel spins. With the two compared states relaxed and with the full k-points, this state lies 8.7 meV per Ni below parallel spins. The list leaves out further states, from −0.3 up.", "The electrons with a U may settle in several states, and this is the lowest that a search found in this cell.", "The ground state's Fermi level lies about 1.1 eV below a gap of about 1.3 eV, with 4 holes between them for every 36 atoms. It is a half-metal, with its gap in the minority spin.", "The crystal comes out as a metal with its U, which suits insulators: a U favours moments, and an order of charges or orbitals that would open a gap can be missed."]}}